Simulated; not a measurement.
{"formula": "Zr3SiO8", "space_group": "I-42m", "property": "point defect", "of": {"defect": "Si vacancy"}, "method": {"name": "r²SCAN supercell at one k-point, searched from several starting structures in PBEsol, corrected for its size, and set against HSE06's band edges", "program": "VASP 6.6.1, with our DFT code for the band edges and the permittivity, and pydefect 0.10.1 for the correction", "known_error": "This sort of defect wasn't checked systematically, but donors' levels deeper than 0.1 eV were 0.4 eV from measured ones on average, and anion vacancies' 0.6 eV; formation energies were 0.5 eV off for Schottky and Frenkel pairs, nearly all in halides, and a like calculation of neutral oxygen vacancies was 0.8 eV off."}, "notes": ["Charges from +4 to −4 were calculated, in a supercell of 96 atoms whose images lie 9.9 Å apart. There, at one mean-value k-point, away from Γ, VASP relaxed 65 defect structures with PBEsol, and then, with r²SCAN, the best at each charge that the defect held. A relaxation stops, often at its first step in the second functional, once it is predicted to gain under 4 meV more in the first or 8 meV in the second, and that gain is counted. One that runs out of steps may have up to 50 meV left. The size correction (after Kumagai and Oba) uses a static permittivity of 16 to 24 by axis.", "Only the nearest neighbours are listed, so longer bonds may be left out.", "The remaining notes are on the crystal's structure and ground state.", "The gap in r²SCAN is typically 20 to 30% too narrow, by our tests."], "caution": "Some of these results are doubtful; see the notes after them.", "structure": {"cell": {"a": 4.966, "c": 10.455}, "sites": [["Zr", "2a", 0, 0, 0], ["Zr", "4d", 0, 0.5, 0.25], ["Si", "2b", 0, 0, 0.5], ["O", "8i", 0.1893, 0.1893, 0.1613], ["O", "8i", 0.201, 0.201, 0.4161]], "relaxed_in": "r²SCAN", "starting_structure": "a calculated one from the Open Quantum Materials Database"}, "values": {"stable_charges": null, "transition_levels": null, "formation_energy_with_fermi_level_at_valence_band_top_eV": null, "formation_energy_with_fermi_level_in_mid_gap_eV": null}, "ground_state": {"method": "r²SCAN", "program": "our DFT code", "energy_above_hull_meV_per_atom": 47, "magnetic_order": "none"}, "notes_on_the_results": {"notes": ["The band edges are HSE06's, by our DFT code, 5.7 eV apart. Aligned by the mean electrostatic potential, HSE06's valence-band top lies 0.76 eV below r²SCAN's, and its conduction-band bottom 0.37 eV above r²SCAN's, whose gap is 4.53 eV with the supercell's settings. Unless it is said below, a deep level stays put while those edges move, so its depth changes by that edge's shift.", "The defect's levels aren't settled, since at a charge of +1 a run didn't finish or didn't settle.", "The study goes on without counting those runs of the defect, so none of the numbers below is settled. That leaves no calculated state at a charge of +1, though one there may be stable. It may lie far lower, so any formation energy below may be far too high, and any charge beyond those that were calculated is a guess. As the Fermi level rises through the gap, the defect's charge goes from +3 to +2, then 0, then −1, then −2, then −4. (+3/+2) lies 1.34 eV above the valence-band top and 4.31 eV below the conduction-band bottom. (+2/0) isn't settled: at a charge of +1, a state that holds its electron may be missing. Whatever that state's energy, the charges +2 and 0 cross 1.45 eV above the valence-band top and 4.20 eV below the conduction-band bottom. The charge of 0 may not be stable at all, since the state at a charge of +1 may lie lower. (0/−1) lies 1.93 eV above the valence-band top and 3.73 eV below the conduction-band bottom. (−1/−2) lies 2.10 eV above the valence-band top and 3.55 eV below the conduction-band bottom. (−2/−4) lies 2.18 eV above the valence-band top and 3.47 eV below the conduction-band bottom. It takes more than one electron at once (negative U), and there the charge −3 lies 0.41 eV higher.", "At a charge of −4, its 4 nearest O (at first 1.66 Å away) move about 0.35 Å outwards. At a charge of −2, its 4 nearest O (at first 1.66 Å away) move by 0.1 to 0.3 Å outwards, and two O have formed a bond of 1.45 Å. At a charge of −1, with one unpaired electron and 89% of the atoms' spin on two O, its 4 nearest O (at first 1.66 Å away) move by up to 0.3 Å outwards, and two O have formed a bond of 1.34 Å. At a charge of 0, its 4 nearest O (at first 1.66 Å away) move about 0.1 Å outwards, and 4 atoms have between them formed 2 O–O bonds of 1.45 Å. At a charge of +2, one O atom nearby moves 1.5 Å, into the empty site, and then has 2 O at 1.42 Å, while 2 other O atoms move 0.8 to 0.9 Å, and 4 atoms have between them formed 3 O–O bonds of 1.43 Å.", "Formation energy, not settled: 2.85 eV with the Fermi level in mid-gap (1.51 eV at the valence-band top and −8.46 eV at the conduction-band bottom), under the conditions of growth that favour the defect most, with a chemical potential, counted from the element at 0 K, of −7.11 eV for Si, in equilibrium with O₂ gas at 1000 K and 1 bar, solid ZrO₂ from the Materials Project and solid ZrSiO₄ from the Materials Project. Under the conditions that favour it least, it costs 7.09 eV more. Where the energy is below zero, the defect would form until it had moved the Fermi level. These energies put the crystal 47 meV per atom above its competing phases of other formulas, so it is taken as level with them, which narrows the chemical potentials' range or fixes them.", "At a charge of −2 the defect can capture an electron from the conduction-band bottom, which frees 3.06 eV. Its luminescence isn't settled, since its levels aren't, so these numbers are only for information. The atoms then move, by 8.9 amu^½ Å in mass-weighted distance, and give 3.18 eV to phonons, which is more than that, so it gives off no light. Of that relaxation, 0.29 eV is the correction for the cell's size, mostly for the ions' polarisation beyond it. The motion and its forces are only those within the cell. By the forces that set off that motion, the phonons' mean energy is 23 meV, and so the Huang–Rhys factor is 137. The two states' parabolas cross 0.00 eV up, which is the classical barrier to capture without light. Any error in HSE06's gap passes into these energies. This capture is at the level (−2/−3), 2.60 eV above the valence-band top and 3.06 eV below the conduction-band bottom. That isn't among the levels above, since the state at a charge of −3 misses being stable by 0.41 eV where it comes nearest. In that state, with one unpaired electron and 75% of the atoms' spin on one O, its 4 nearest O (at first 1.66 Å away) move about 0.3 Å outwards.", "At a charge of 0 at least one starting structure didn't settle, or rearranged the whole cell, and is left out. At a charge of −2 or above, the vacancy's holes can bond the anions around it in many ways. So further starting structures brought those anions together, or moved one towards the empty site. The most promising new structures, if any, were also relaxed in r²SCAN, and count where it finds them clearly lower. A still lower one isn't ruled out.", "These further numbers aren't settled. With a calculated band mass of 1.5 free-electron masses, a hydrogen-like model would bind the electron at a charge of +1 by roughly 0.19 eV."]}, "run_times": {"this_property": ["Our DFT code, r²SCAN single point (12 atoms, 75 k-points): 5 s on 4 vCPUs (Intel Xeon 6975P-C).", "Our DFT code, HSE06 single point with band energies (12 atoms, 75 k-points, bands at 4 k-points): 84 s on 16 vCPUs (AMD EPYC).", "Our DFT code, r²SCAN single point with band energies (12 atoms, 147 k-points, bands at 4 k-points): 6 s on 4 vCPUs (Intel Xeon 6975P-C).", "Our DFT code, r²SCAN DFPT Γ-point phonons, permittivity and Born charges with their ground state (12 atoms, 75 k-points, further k-points of its own for the field's response): 13 s on 16 vCPUs (AMD EPYC).", "pydefect, finite-size charge corrections, 65 runs: 2 to 3 s each on 4 vCPUs, summing to 2.8 min.", "Its runs, timed or not, include those on the perfect crystal, and any on an element, but not those behind its hull of competing phases."]}}